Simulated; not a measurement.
{"formula": "Co2(SO4)3", "space_group": "R-3c", "property": "dielectric response", "method": {"name": "r²SCAN+U (U = 2.3 eV on Co) finite displacements for the vibrations and the Born charges, by forces and Berry phases, and HSE06 perturbation theory for the electronic permittivity, at 0 K, in its magnetic order", "program": "dft", "known_error": "In our tests of this method on magnetic insulators in which HSE06 gave a value, most of them with a U, the electronic permittivity was typically 5% from the measured one (12 crystals, whose mean errors reached 10%), and the static one typically 7% (15, many measured at room temperature, whose mean errors reached 21%)."}, "notes": ["Perturbation theory here doesn't take r²SCAN with spin, so the electronic permittivity is HSE06's, on the same structure.", "The indices and the reflectance, at normal incidence, hold well below the gap and above the vibrations, and the polarisability is by Clausius and Mossotti's relation. A single permittivity is a mean over directions, and the single index and the reflectance follow from the mean electronic permittivity. The principal indices are listed lowest first, and the birefringence is their spread.", "Tensors have x along a and y in the plane of a and b, and a Born tensor is that of the atom at its site's listed position, with a row for each direction of the field. An element's sites are numbered in the structure's order.", "The listed frequencies are harmonic, at Γ and transverse, with each degenerate set given once, and a negative one is imaginary. Stability away from Γ wasn't calculated.", "The remaining notes are on the crystal's structure and ground state.", "In our tests on oxides, the gap in r²SCAN with a U missed measured ones by 0.5 eV on average, and was about as often too wide as too narrow.", "r²SCAN+U can choose the wrong magnetic order, or give one to a crystal that really has none."], "caution": "Some of these results are doubtful; see the notes after them.", "values": {"static_permittivity": null, "electronic_permittivity": 3.84, "ionic_permittivity": null, "refractive_index": 1.96, "principal_refractive_indices": [1.886, 1.994, 1.994], "birefringence": 0.108, "reflectance_below_the_gap": 0.105, "electronic_polarisability_Å3_per_formula_unit": 25.3, "static_permittivity_tensor": null, "electronic_permittivity_tensor": [[3.98, 0, 0], [0, 3.98, 0], [0, 0, 3.56]], "born_charges_e": [{"site": "Co", "mean": 5.02, "tensor": [[5.1, -0.23, 0], [0.23, 5.1, 0], [0, 0, 4.87]]}, {"site": "S", "mean": 5.57, "tensor": [[5.74, 0, 0], [0, 6.14, 0.35], [0, -1.96, 4.85]]}, {"site": "O1", "mean": -2.13, "tensor": [[-1.58, 0.6, 0.95], [0.52, -2.17, -1.47], [0.55, -1.35, -2.64]]}, {"site": "O2", "mean": -2.34, "tensor": [[-1.88, 1.15, 0.43], [1.08, -3.72, -0.78], [0.73, -1.22, -1.41]]}], "infrared_active_frequencies_cm-1": [-173, 70, 111, 145, 152, 178, 178, 195, 235, 267, 302, 391, 426, 545, 565, 576, 639, 655, 924, 1050, 1066, 1067, 1089, 1222], "permittivity_that_each_adds": null, "other_optical_frequencies_cm-1": [-130, 31, 41, 108, 115, 126, 137, 138, 164, 178, 186, 193, 195, 245, 260, 277, 285, 313, 323, 418, 426, 432, 447, 458, 461, 546, 571, 576, 585, 588, 629, 666, 949, 1013, 1062, 1065, 1074, 1080, 1087, 1099, 1220, 1221], "highest_polar_longitudinal_frequency_cm-1": 1293}, "structure": {"cell": {"a": 8.523, "c": 20.831}, "sites": [["Co", "12c", 0, 0, 0.1412], ["S", "18e", 0.2925, 0, 0.25], ["O", "36f", 0.009, 0.201, 0.1914], ["O", "36f", 0.0226, 0.193, 0.9167]], "relaxed_in": "r²SCAN+U (U = 2.3 eV on Co)", "starting_structure": "a calculated one from the Alexandria database"}, "ground_state": {"method": "r²SCAN+U", "program": "dft", "energy_above_hull_meV_per_atom": 42, "magnetic_order": "antiferromagnetic", "kind_of_order_is_decided_in_this_method": false}, "notes_on_the_results": {"notes": ["The static permittivity is too unsure to count as a result. A vibration at Γ is imaginary, at 173i cm⁻¹, so in r²SCAN+U the crystal would distort, unless zero-point motion or heat holds it. The ions' response holds only at a minimum. Moving the atoms along the vibration at 173i cm⁻¹ would lower the space group to Cc or C2, or further, depending on how its components are combined. From the electrons and the real vibrations alone, the static permittivity would be 15.8 in the plane of a and b and 12.7 along c, with a mean of 14.8. That leaves out a polar vibration that came out imaginary or at zero, so a real crystal's value may be far higher for a field along that vibration's dipole.", "The lowest optical vibration's kinetic energy is 91% O, and the highest one's 65% O and 35% S.", "By site, the lowest vibration's kinetic energy is 54% O2 and 37% O1.", "Where the gap without exact exchange is narrow or closed, as it is here, HSE06's electronic permittivity can be far off.", "The structure's symmetry forbids piezoelectricity.", "A comparison in PBEsol, with a U of 3.32 eV on Co, on the crystal relaxed again, gave no result. One of its runs stopped before its end. That relaxation, and any run in PBEsol with phonons or Berry phases, count in this record's times, but not in its values.", "The remaining notes are on the crystal's structure and ground state.", "Another structure of this formula, one built by analogy with a form of Fe₂S₃O₁₂, in space group P-1, lies 13 meV per atom below the crystal."]}, "run_times": {"this_property": ["r²SCAN+U finite-difference Γ-point phonons with their ground state (34 atoms, 4×4×4 k-mesh, spin-polarised): 66 min on 16 vCPUs (AMD EPYC).", "r²SCAN+U single point with Berry-phase polarisation, 18 runs (34 atoms, 5×5×5 k-mesh, spin-polarised): 36 s to 4.1 min each on 16 vCPUs, summing to 45 min.", "HSE06 single point (34 atoms, 3×3×3 k-mesh, spin-polarised): 4.5 min on 16 vCPUs (Intel Xeon).", "HSE06 DFPT permittivity and Born charges with their ground state (34 atoms, 3×3×3 k-mesh, further k-points of its own for the field's response, spin-polarised): 9.3 min on 32 vCPUs (Intel Xeon).", "PBEsol+U single point, 2 runs (34 atoms, 3×3×3 k-mesh, spin-polarised): 26 to 29 s each on 4 vCPUs (AMD EPYC).", "PBEsol+U single point, 2 runs (34 atoms, spin-polarised): 21 s (108 k-points) and 23 s (128 k-points) on 16 vCPUs (AMD EPYC).", "PBEsol+U search for the lowest filling of the orbitals (34 atoms, 9 k-points, spin-polarised, light settings): 69 s on 4 vCPUs (AMD EPYC).", "PBEsol+U relaxation (34 atoms, 50 k-points, spin-polarised, 8 steps): 30 s on 16 vCPUs (AMD EPYC).", "PBEsol+U single point with band energies, 3 runs (34 atoms, 108 k-points, spin-polarised): from 25 s (bands at 7 k-points) to 44 s (bands at 51 k-points) on 16 vCPUs (AMD EPYC), summing to 96 s.", "PBEsol+U DFPT Γ-point phonons, permittivity and Born charges with their ground state, unfinished (34 atoms, 108 k-points, spin-polarised): 3.1 h on 32 vCPUs (Intel Xeon).", "Together these used 137 vCPU-hours."]}}